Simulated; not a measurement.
{"material": "amorphous SiO₂/largely crystalline HfO₂ with an oxide layer of 75% Lu and 25% Rb", "family": "dipole layers between amorphous silica and largely crystalline hafnia", "design": {"dopant": "Rb", "codopant": "Lu", "share": 75}, "added_cations_1e14_per_cm2": {"Lu": 5.44, "Rb": 1.81}, "method": "Learned potentials made this structure. NEP89 quenched the two films, and PET-MAD relaxed them, and then, with every mass set to 25 u, melted the middle of the stack at 5000 K, held it at 3200 K for 4.5 ps, cooled it to 1400 K in 9 ps and then to 100 K, and relaxed it. r²SCAN at 500 eV (PAW, Γ point, dipole correction) then relaxed it for up to 12 steps, towards 0.12 eV/Å. Atoms tagged 0 stayed where the potentials put them, and those tagged 2 moved as one body. The undoped stacks' and crystalline oxides' values were calculated beforehand in the DFT code, with the same PAW files. A threshold shift is the vacuum step of a blank, which is the same stack with a layer of HfO₂, less this stack's.", "check_against_measurements": "This method missed its check: for six elements, differences between mean shifts were 0.32 V off, where 0.25 was allowed and predicting no change gives 0.44. That supports a large change's direction, and not its size. The other quantities are unchecked. No measured shift was compared for Lu. No measured shift was compared for Rb.", "limits": "There is no silicon channel, gate metal or fixed charge, and the layer was put at the interface by hand. The potentials have no explicit long-range electrostatics. PET-MAD's energies favour large dipoles more than r²SCAN's do, so it probably exaggerates differences between layers. The slab's free faces can set its gap. The melt's height is fixed by an assumed volume for each oxide, which the added thickness mostly repeats.", "note": "This is one small glass. Its step scatters from glass to glass by 0.6 to 1.2 V, depending on the layer, so only the mean of many is a prediction. A state's shares are as the DFT code divides it among the atoms, and another division would give other shares.", "zero_of_the_shifts": "The blank only adds HfO₂ to HfO₂, which should shift nothing, yet its vacuum step lies 0.26 ± 0.05 V from that of the stack with no layer, for an unknown cause. So the zero of these shifts is unsure by about that much, and those from the blank were mostly more negative than the measured ones.", "threshold_shift_of_all_cells_V": {"mean": -0.663, "standard_error": 0.092, "cells": 127, "mean_from_the_stack_with_no_layer": -0.401}, "r2SCAN": {"vacuum_step_hafnia_less_silica_eV": 0.038, "slab_gap_eV": 3.841, "highest_filled_state_shares": {"O": 0.95, "Si": 0.0, "Hf": 0.05, "Lu": 0.0, "Rb": 0.0}, "lowest_empty_state_shares": {"O": 0.69, "Si": 0.22, "Hf": 0.01, "Lu": 0.01, "Rb": 0.07}, "threshold_shift_V": -1.333, "largest_force_left_eV_per_angstrom": 0.111, "dopants": {"Lu": {"effective_coordination_number": 5.33, "oxygen_bond_angstrom": 2.214, "share_of_its_oxygens_on_Si": 0.54, "share_of_its_oxygens_on_Hf": 0.62}, "Rb": {"effective_coordination_number": 6.12, "oxygen_bond_angstrom": 3.094, "share_of_its_oxygens_on_Si": 0.86, "share_of_its_oxygens_on_Hf": 0.14}}, "Si_O_Si_bridges": 40, "oxygens_on_one_Si": 16, "O_O_bonds": 0}, "structure_from_the_learned_potentials": {"cell_angstrom": [10.5, 10.5, 29.0], "elements": "O O Si O O O O Si O O O Si O O O Si O Si Si O O O O O O O Si O Si Si O O O Si O O Si O Si O Si O O O O Si O O Si O Si O O O O Si O O Si O O Si Si O O Si Si O Si Si O O O O Hf O O O O O O O O O Hf Hf O Hf Hf O O Hf O Hf O O O Hf O Hf Hf O O O O O O Hf Hf O O O Hf Hf O O Hf O Hf O O Hf O O O Hf O O O O Hf Hf O Hf O O O Hf O O O O Hf Hf Lu O Rb O Lu O Rb O Lu Lu O O O O Lu O Lu O", "tags": "100010011000011001001011001001101010111110011001111100111000010011110011221211122212221211122112112121212221221112121211222212211112221121112121111111111111111111", "positions_angstrom": [[6.293, 9.086, 9.88], [10.329, 9.98, 5.434], [3.38, 1.358, 6.137], [6.757, 5.049, 8.331], [1.011, 9.7, 9.821], [6.169, 8.656, 5.634], [4.841, 9.188, 7.816], [2.339, 0.012, 10.455], [4.722, 7.747, 15.901], [3.032, 5.545, 5.209], [8.821, 7.913, 5.51], [7.364, 7.682, 6.177], [7.902, 3.769, 6.362], [8.196, 7.509, 10.367], [2.83, 1.549, 10.086], [0.332, 0.782, 6.252], [10.494, 8.426, 7.542], [4.118, 2.054, 9.147], [10.331, 9.633, 8.631], [9.469, 2.91, 8.358], [9.046, 5.199, 9.61], [4.723, 3.605, 8.958], [6.583, 5.444, 10.739], [5.278, 0.928, 9.439], [10.488, 4.592, 6.654], [1.016, 7.548, 5.243], [9.937, 3.827, 9.628], [3.54, 8.05, 5.871], [9.413, 3.357, 6.797], [4.77, 9.218, 16.484], [1.047, 4.928, 12.414], [0.295, 0.471, 7.856], [9.78, 3.083, 11.008], [10.304, 8.426, 5.912], [5.529, 10.377, 15.644], [1.853, 0.997, 5.817], [1.379, 0.93, 13.147], [7.624, 5.97, 15.102], [5.01, 3.897, 13.91], [8.937, 5.815, 12.131], [2.206, 3.992, 13.196], [9.912, 2.078, 5.93], [6.963, 6.157, 5.874], [6.924, 2.968, 10.384], [0.907, 4.531, 9.145], [3.625, 4.202, 5.975], [1.872, 6.428, 7.374], [1.793, 0.609, 14.66], [7.666, 8.507, 9.238], [3.604, 9.507, 10.084], [6.224, 4.177, 9.631], [1.752, 2.474, 12.821], [3.558, 1.579, 7.744], [3.666, 2.724, 5.285], [4.49, 2.426, 14.246], [4.996, 9.841, 9.283], [3.758, 4.374, 12.782], [4.324, 0.111, 5.67], [2.386, 6.914, 5.891], [5.187, 4.408, 6.342], [7.48, 7.823, 7.777], [9.07, 10.32, 13.772], [4.714, 9.126, 6.215], [2.556, 3.998, 7.198], [7.893, 0.959, 13.669], [10.076, 5.197, 13.138], [8.157, 5.943, 10.715], [6.605, 3.771, 13.441], [6.7, 4.818, 6.72], [1.29, 4.928, 7.61], [8.625, 8.795, 13.495], [8.821, 9.657, 9.173], [6.269, 5.706, 23.727], [1.019, 8.46, 21.966], [1.063, 5.52, 16.074], [1.011, 5.732, 21.775], [7.823, 10.464, 17.943], [1.348, 4.514, 17.779], [9.334, 3.86, 13.749], [4.523, 8.462, 21.954], [4.522, 0.486, 21.77], [6.27, 0.456, 23.722], [6.052, 6.818, 18.857], [2.767, 5.707, 23.721], [9.772, 9.58, 22.264], [8.018, 1.743, 23.359], [3.183, 9.695, 16.579], [8.018, 6.992, 23.356], [2.835, 3.173, 18.4], [8.224, 2.556, 18.842], [9.351, 2.436, 16.344], [4.519, 1.744, 23.353], [4.518, 3.21, 21.964], [4.568, 0.45, 19.519], [6.223, 4.519, 20.109], [9.769, 8.144, 23.791], [5.119, 9.414, 18.083], [7.975, 0.823, 19.752], [6.267, 8.147, 23.778], [6.226, 3.17, 18.337], [4.519, 6.996, 23.348], [0.826, 9.99, 17.962], [6.267, 2.897, 23.788], [6.736, 2.786, 16.319], [1.015, 3.207, 21.963], [9.766, 5.702, 23.727], [8.025, 8.456, 21.966], [7.112, 8.582, 18.519], [9.764, 4.326, 22.256], [9.766, 2.895, 23.784], [2.954, 4.398, 20.108], [9.556, 4.634, 19.891], [7.89, 5.747, 19.63], [2.766, 4.328, 22.256], [6.083, 1.768, 19.845], [2.772, 8.146, 23.778], [1.101, 0.502, 19.699], [9.772, 0.454, 23.736], [9.845, 3.665, 18.142], [3.174, 7.057, 18.771], [2.767, 2.896, 23.784], [2.772, 9.579, 22.253], [8.025, 0.481, 21.778], [4.52, 5.732, 21.771], [10.405, 6.271, 14.316], [1.017, 1.743, 23.356], [2.774, 0.455, 23.72], [0.502, 2.125, 18.68], [2.876, 1.661, 19.747], [6.42, 9.78, 20.158], [8.118, 4.073, 15.442], [6.269, 4.328, 22.258], [8.016, 3.203, 21.964], [1.016, 6.994, 23.355], [9.42, 10.206, 15.398], [7.538, 4.801, 17.75], [8.017, 5.731, 21.775], [2.196, 8.507, 17.87], [4.559, 4.471, 18.01], [2.729, 9.65, 19.883], [1.015, 0.485, 21.775], [9.714, 4.983, 16.485], [6.276, 9.579, 22.253], [4.354, 5.769, 19.638], [7.488, 0.814, 15.984], [1.072, 7.434, 16.628], [5.942, 7.295, 13.115], [2.204, 2.207, 16.749], [8.019, 2.67, 12.225], [1.976, 4.362, 14.75], [1.936, 6.873, 10.511], [9.728, 10.301, 20.161], [8.977, 7.682, 15.296], [5.947, 6.172, 16.541], [2.148, 10.483, 12.051], [10.301, 0.522, 12.943], [4.583, 1.819, 17.845], [8.595, 7.519, 19.255], [3.726, 1.28, 15.695], [5.004, 5.01, 15.061], [0.479, 0.998, 16.428], [7.349, 8.079, 16.62]]}, "structure_after_r2SCAN": {"cell_angstrom": [10.5, 10.5, 29.0], "elements": "O O Si O O O O Si O O O Si O O O Si O Si Si O O O O O O O Si O Si Si O O O Si O O Si O Si O Si O O O O Si O O Si O Si O O O O Si O O Si O O Si Si O O Si Si O Si Si O O O O Hf O O O O O O O O O Hf Hf O Hf Hf O O Hf O Hf O O O Hf O Hf Hf O O O O O O Hf Hf O O O Hf Hf O O Hf O Hf O O Hf O O O Hf O O O O Hf Hf O Hf O O O Hf O O O O Hf Hf Lu O Rb O Lu O Rb O Lu Lu O O O O Lu O Lu O", "tags": "100010011000011001001011001001101010111110011001111100111000010011110011221211122212221211122112112121212221221112121211222212211112221121112121111111111111111111", "positions_angstrom": [[6.29, 9.091, 9.879], [10.329, 9.98, 5.434], [3.38, 1.358, 6.137], [6.757, 5.049, 8.331], [1.022, 9.681, 9.794], [6.169, 8.656, 5.634], [4.841, 9.188, 7.816], [2.325, 0.013, 10.454], [4.475, 7.67, 15.717], [3.032, 5.545, 5.209], [8.821, 7.913, 5.51], [7.364, 7.682, 6.177], [7.902, 3.769, 6.362], [8.17, 7.48, 10.341], [2.824, 1.548, 10.081], [0.332, 0.782, 6.252], [10.494, 8.426, 7.542], [4.114, 2.054, 9.152], [10.331, 9.633, 8.631], [9.469, 2.91, 8.358], [9.014, 5.18, 9.606], [4.723, 3.605, 8.958], [6.508, 5.444, 10.708], [5.275, 0.928, 9.424], [10.488, 4.592, 6.654], [1.016, 7.548, 5.243], [9.928, 3.826, 9.628], [3.54, 8.05, 5.871], [9.413, 3.357, 6.797], [4.453, 9.131, 16.335], [0.916, 4.888, 12.374], [0.295, 0.471, 7.856], [9.77, 3.033, 10.976], [10.304, 8.426, 5.912], [5.226, 10.298, 15.515], [1.853, 0.997, 5.817], [1.194, 0.911, 13.086], [7.469, 5.964, 14.997], [4.871, 3.762, 13.821], [8.83, 5.776, 12.107], [2.071, 3.964, 13.177], [9.912, 2.078, 5.93], [6.963, 6.157, 5.874], [6.937, 2.964, 10.334], [0.894, 4.541, 9.141], [3.625, 4.202, 5.975], [1.872, 6.428, 7.374], [1.539, 0.556, 14.599], [7.66, 8.507, 9.238], [3.607, 9.517, 10.113], [6.208, 4.174, 9.622], [1.577, 2.456, 12.803], [3.558, 1.579, 7.744], [3.666, 2.724, 5.285], [4.27, 2.312, 14.109], [4.988, 9.84, 9.29], [3.625, 4.321, 12.729], [4.324, 0.111, 5.67], [2.386, 6.914, 5.891], [5.187, 4.408, 6.342], [7.48, 7.823, 7.777], [8.914, 10.222, 13.672], [4.714, 9.126, 6.215], [2.556, 3.998, 7.198], [7.696, 0.813, 13.532], [9.947, 5.137, 13.109], [8.094, 5.918, 10.693], [6.481, 3.595, 13.381], [6.7, 4.818, 6.72], [1.29, 4.928, 7.61], [8.56, 8.679, 13.406], [8.819, 9.655, 9.168], [5.908, 5.674, 23.591], [0.658, 8.428, 21.83], [0.812, 5.477, 16.034], [0.65, 5.7, 21.639], [7.476, 10.439, 17.821], [1.021, 4.456, 17.723], [9.179, 3.806, 13.686], [4.162, 8.43, 21.818], [4.161, 0.455, 21.633], [5.909, 0.424, 23.586], [5.74, 6.768, 18.693], [2.406, 5.676, 23.585], [9.411, 9.548, 22.128], [7.657, 1.711, 23.223], [2.861, 9.583, 16.416], [7.657, 6.96, 23.22], [2.524, 3.126, 18.297], [7.894, 2.525, 18.744], [9.002, 2.394, 16.207], [4.158, 1.713, 23.217], [4.157, 3.179, 21.828], [4.233, 0.395, 19.382], [5.881, 4.486, 19.967], [9.408, 8.113, 23.655], [4.792, 9.332, 17.933], [7.633, 0.792, 19.629], [5.906, 8.115, 23.642], [5.906, 3.104, 18.195], [4.158, 6.965, 23.212], [0.503, 9.973, 17.819], [5.906, 2.865, 23.652], [6.425, 2.673, 16.216], [0.654, 3.176, 21.827], [9.405, 5.671, 23.591], [7.664, 8.425, 21.83], [6.803, 8.543, 18.396], [9.404, 4.295, 22.12], [9.405, 2.863, 23.648], [2.624, 4.366, 19.976], [9.215, 4.6, 19.763], [7.554, 5.702, 19.513], [2.405, 4.296, 22.12], [5.737, 1.723, 19.716], [2.412, 8.114, 23.642], [0.744, 0.457, 19.565], [9.412, 0.422, 23.599], [9.504, 3.636, 18.017], [2.858, 6.976, 18.561], [2.406, 2.864, 23.647], [2.411, 9.547, 22.116], [7.664, 0.449, 21.642], [4.159, 5.7, 21.635], [10.268, 6.222, 14.261], [0.656, 1.711, 23.219], [2.413, 0.423, 23.584], [0.132, 2.058, 18.53], [2.532, 1.594, 19.614], [6.074, 9.732, 20.016], [7.796, 4.013, 15.311], [5.908, 4.296, 22.122], [7.655, 3.172, 21.828], [0.655, 6.962, 23.219], [9.203, 10.161, 15.303], [7.259, 4.737, 17.596], [7.656, 5.699, 21.638], [1.865, 8.474, 17.765], [4.236, 4.401, 17.889], [2.372, 9.583, 19.72], [0.654, 0.453, 21.638], [9.458, 4.908, 16.346], [5.915, 9.548, 22.117], [4.034, 5.715, 19.494], [7.206, 0.727, 15.846], [0.646, 7.414, 16.555], [5.898, 7.432, 13.066], [1.91, 2.205, 16.62], [8.002, 2.565, 12.176], [1.844, 4.381, 14.719], [1.886, 6.866, 10.684], [9.372, 10.249, 20.026], [8.88, 7.635, 15.311], [5.764, 6.164, 16.413], [2.05, 10.484, 12.032], [10.118, 0.492, 12.829], [4.256, 1.737, 17.727], [8.27, 7.469, 19.137], [3.456, 1.231, 15.619], [4.955, 4.846, 14.994], [0.173, 1.011, 16.338], [7.123, 8.059, 16.498]]}, "run_times": ["melt and quench of 2 cells with the learned potential PET-MAD, 64 runs (162 atoms): 2,003 to 5,338 s each on 4 vCPUs (AMD EPYC, Intel Xeon).", "r²SCAN relaxation, 128 runs (162 atoms): 145 to 901 s each on 16 vCPUs (AMD EPYC, Intel Xeon).", "HSE06 single point, 4 runs (162 atoms): 586 to 920 s each on 16 vCPUs (AMD EPYC, Intel Xeon)."]}